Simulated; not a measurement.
{"formula": "MgMnPd6", "space_group": "P4/mmm", "property": "electric field gradients and quadrupole couplings", "method": {"name": "r²SCAN", "program": "our DFT code", "known_error": "In our tests on 74 crystals, none a known magnet or with a U, 83 quadrupole couplings lay typically 10% from the measured ones, but small ones can be far off, and in four salts with nearly degenerate d orbitals Fe's Mössbauer splittings were mostly 1.6 to 3 times too large."}, "notes": ["The gradients are for atoms at rest. Vzz is the tensor's principal value of largest size. A coupling is the size of eQVzz/h, for the isotope's tabulated quadrupole moment Q (Stone, IAEA, INDC(NDS)-0833, 2021). A site's number counts its element's sites in the structure's order.", "The gradients are those of the magnetic state, whose order, uneven filling of the orbitals or slight distortion can give a site a gradient or an asymmetry that the structure's symmetry forbids. Where it makes a site's atoms differ, the largest is given. An NQR line leaves out the hyperfine field of that order, which would split it.", "The remaining notes are on the crystal's structure and ground state.", "r²SCAN can give a metal moments that are too large, or that the real one lacks, and can choose the wrong order."], "caution": "Some of these results are doubtful; see the notes after them.", "structure": {"cell": {"a": 3.914, "c": 7.843}, "sites": [["Mg", "1a", 0, 0, 0], ["Mn", "1b", 0, 0, 0.5], ["Pd", "1c", 0.5, 0.5, 0], ["Pd", "1d", 0.5, 0.5, 0.5], ["Pd", "4i", 0, 0.5, 0.253]], "relaxed_in": "r²SCAN", "starting_structure": "a calculated one from the Alexandria database"}, "values": {"sites": {"Mg": {"Vzz_1e21_V_per_m2": 0.01}, "Mn": {"Vzz_1e21_V_per_m2": -0.22, "asymmetry": 0.0, "Vzz_axis": "along c", "isotope": "55Mn", "quadrupole_coupling_size_MHz": 1.74, "highest_NQR_line_MHz": 0.523}, "Pd1": {"Vzz_1e21_V_per_m2": -3.9, "asymmetry": 0.0, "isotope": "105Pd", "quadrupole_coupling_size_MHz": 62.3, "highest_NQR_line_MHz": 18.7}, "Pd2": {"Vzz_1e21_V_per_m2": -2.06, "asymmetry": 0.0, "isotope": "105Pd", "quadrupole_coupling_size_MHz": 32.8, "highest_NQR_line_MHz": 9.85}, "Pd3": {"Vzz_1e21_V_per_m2": -2.99, "asymmetry": 0.17, "isotope": "105Pd", "quadrupole_coupling_size_MHz": 47.7, "highest_NQR_line_MHz": 14.2}}}, "ground_state": {"method": "r²SCAN", "program": "our DFT code", "energy_above_hull_meV_per_atom": 5, "magnetic_order": "antiferromagnetic"}, "notes_on_the_results": {"notes": ["At Mn, a coarser mesh of k-points changes the gradient by 10%.", "By Löwdin's projections, Mn's d orbitals hold 5.42 electrons, and dxy + dx²−y² − (dxz + dyz)/2 − dz² is −0.01, with z along the axis of Vzz. These counts move charge from anions to cations, so they compare only between sites with like neighbours, and to about 0.03 electron. A positive imbalance makes Vzz more positive, but uneven p orbitals, which aren't counted, often outweigh it.", "The gradient at Pd1, Pd2 and Pd3 is what is left of large parts that cancel. In our repeats of gradients over 0.3 × 10²¹ V/m² that passed our other checks, our DFT code's and VASP's sizes differed by over a quarter at 3 of 36 sites of Pd and 12 of 55 of Pt.", "At Mg, Pd1, Pd2 and Pd3, a coarser mesh of k-points may change the gradient by up to a quarter, or by 0.04 × 10²¹ V/m² where it is small.", "At Mg the asymmetry comes out as 0.00, and 25Mg's coupling and highest NQR line as 0.04 and 0.012 MHz. Only Vzz is given as a value, and it shows only that the gradient is near zero, since in a metal so small a one may be mostly the k-mesh's noise."]}, "run_times": {"this_property": ["Our DFT code, r²SCAN single point with electric field gradients, 2 runs (16 atoms, spin-polarised): 38 s (392 k-points) and 66 s (768 k-points) on 16 vCPUs (AMD EPYC).", "Our DFT code, r²SCAN single point (16 atoms, 392 k-points, spin-polarised): 62 s on 16 vCPUs (AMD EPYC).", "Together these used 44 vCPU-minutes."]}}